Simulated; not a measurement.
{"material": "Sc₅Si₃ on GaSb(110)", "family": "metallic compounds on III–V and II–VI semiconductors", "design": {"semiconductor": "GaSb", "face": "(110)", "contact": "Sc5Si3"}, "name": "Sc₅Si₃ on GaSb(110)", "semiconductor": "GaSb", "semiconductor_face": "(110)", "contact": "Sc5Si3", "contact_structure": "Mn₅Si₃ type", "contact_space_group": "P6_3/mcm", "spin": "none, so any magnetic order is left out", "terminating_element": null, "segregated_element": null, "method": "Periodic cells of alternating semiconductor and contact, each with two interfaces and its own orientation of the contact, which takes the strain. The learned potential PET-MAD chose each cell's endings and arrangement. Our DFT code then relaxed all but the semiconductor's middle in r²SCAN (PAW, 480 eV). A barrier joins r²SCAN's Fermi level to the bulk's HSE06 band edges through the electrostatic potential in that middle, with spin–orbit coupling in the valence edge. It and the interface energy are means of the cell's two interfaces. The interface energy is against the bulk semiconductor and the strained contact, whose strain energy is the learned potential's, at the chemical potentials given, which are in the middle of any range that is left free, and against the pure element for any added atoms. That with no reservoir has each cell at the potentials that favour it least, of those that the two crystals allow. A relaxation has settled once its forces are under 0.12 eV/Å and the next step promises under 0.03 eV, or once they are under 0.35 eV/Å and two steps have gained under 0.03 eV.", "check_against_measurements": {"summary": "This method failed its comparison with measurements on such contacts. Against 47 published barriers of cleanly laid contacts on III–V crystals, nearly all pure metals and two on an antimony-covered face, it was 0.30 eV off (root mean square), and 0.19 eV too low on average. The difference between two contacts on one crystal was 0.22 eV off, which is worse than the 0.17 eV of predicting none, though the difference between two semiconductors under one metal did beat that. These compounds, the ordered alloys and interface energies are unchecked. So these values are this method's, and aren't known to be a real contact's.", "properties": {}}, "notes": ["every interface is clean and at 0 K; the search lets the outer 3 to 4 Å of each crystal mix, which for a reactive metal can take up most or all of the contact, as that may be only 11 Å thick", "the search is short and can miss the lowest arrangement, and the barriers have no image lowering or band bending", "the k-mesh is shifted to leave out the zone's centre, so states at a band's very edge aren't sampled; a negative barrier means that the Fermi level lies in the band, and its size is rough", "VASP supplied the band edges' small steps from the k-mesh to the true extrema, and the spin–orbit shift"], "caution": "Some of these results are doubtful; see the notes after them.", "electron_barrier_eV": 0.28, "hole_barrier_eV": 0.26, "hse06_band_gap_eV": 0.54, "interface_energy_J_per_m2": -0.07, "interface_energy_with_no_reservoir_J_per_m2": 0.73, "values_are": "means over the cells", "cells_without_a_result": 0, "barrier_standard_error_eV": 0.27, "barrier_standard_error_is": "from the difference between a cell's two interfaces", "chemical_potentials_against_the_elements_eV": {"Ga": -0.23, "Sb": -0.23, "Sc": -0.67, "Si": -1.11}, "cells": [{"contact_face": "(11-20)", "contact_strains_percent": [5.1, -4.8], "area_angstrom2": 79.8, "formula": "Ga39Sb39Sc42Si18", "electron_barrier_eV": 0.28, "hole_barrier_eV": 0.26, "interface_energy_J_per_m2": -0.07, "rough_electron_barriers_at_the_semiconductors_upper_and_lower_faces_from_the_field_in_its_middle_eV": [0.01, 0.55], "k_mesh": [4, 2, 1], "largest_force_eV_per_angstrom": 0.101, "relaxation_settled": true, "thickest_mixed_layer_angstrom": 2.9, "contact_atoms": 60, "contact_atoms_over_3.6_angstrom_from_the_semiconductors": 34, "structure_from_the_learned_potential": {"lattice_angstrom": [[0.0, 6.132, 0.0], [-13.008, 0.0, 0.0], [5.835, -1.066, 42.283]], "species": ["Sc", "Sc", "Si", "Si", "Sc", "Sc", "Si", "Sc", "Sc", "Sc", "Sc", "Ga", "Sb", "Sc", "Sc", "Ga", "Sb", "Sb", "Ga", "Sb", "Sc", "Sc", "Sb", "Ga", "Sb", "Ga", "Ga", "Sb", "Sb", "Ga", "Sb", "Ga", "Ga", "Ga", "Sb", "Ga", "Sb", "Ga", "Sb", "Sb", "Sb", "Sb", "Ga", "Ga", "Ga", "Sb", "Sb", "Sb", "Ga", "Ga", "Ga", "Sb", "Sb", "Sb", "Ga", "Ga", "Ga", "Sb", "Sb", "Sb", "Ga", "Ga", "Ga", "Sb", "Sb", "Sb", "Ga", "Ga", "Ga", "Sb", "Sb", "Sb", "Ga", "Ga", "Ga", "Sb", "Ga", "Ga", "Sb", "Ga", "Sb", "Ga", "Ga", "Sb", "Sb", "Sb", "Ga", "Sc", "Sb", "Sb", "Sc", "Ga", "Ga", "Sc", "Sc", "Sb", "Ga", "Sc", "Sc", "Sc", "Sc", "Si", "Sc", "Sc", "Si", "Si", "Sc", "Sc", "Si", "Si", "Sc", "Sc", "Si", "Sc", "Sc", "Sc", "Sc", "Si", "Sc", "Sc", "Si", "Si", "Sc", "Sc", "Si", "Si", "Sc", "Sc", "Si", "Sc", "Sc", "Sc", "Sc", "Si", "Sc", "Sc", "Si", "Si"], "cartesian_positions_angstrom": [[-5.537, 6.009, -18.184], [-12.032, 3.349, -17.95], [-1.602, 2.917, -17.639], [-9.468, 2.897, -17.615], [-0.586, 0.279, -17.211], [-10.47, 0.272, -17.163], [-5.536, 3.042, -17.104], [-3.297, 4.521, -16.238], [-7.807, 4.526, -16.213], [-3.433, 1.509, -16.072], [-7.681, 1.535, -15.992], [-12.045, 4.888, -15.549], [-5.555, 5.994, -15.078], [-0.704, 2.842, -14.862], [-10.438, 2.792, -14.78], [-5.635, 3.205, -14.61], [-1.432, 5.968, -14.468], [-9.706, 5.895, -14.303], [-7.905, 3.205, -13.421], [-3.294, 2.951, -13.397], [-3.809, 6.002, -12.632], [-12.238, 5.54, -12.621], [-12.186, 2.386, -12.3], [-7.802, 5.342, -12.066], [-6.268, 1.444, -11.89], [-9.329, 1.577, -11.882], [-1.654, 1.283, -11.342], [-4.287, 4.649, -9.954], [-0.07, 4.896, -9.828], [-11.01, 3.146, -9.814], [-8.663, 4.435, -9.725], [-2.091, 3.139, -9.697], [-6.397, 2.968, -9.687], [-4.3, 6.047, -7.667], [-10.856, 1.556, -7.644], [-8.682, 6.116, -7.631], [-2.19, 1.559, -7.553], [-0.02, 0.069, -7.544], [-6.461, 1.456, -7.54], [0.0, 4.599, -5.42], [-8.672, 4.599, -5.42], [-4.336, 4.599, -5.42], [-10.84, 3.066, -5.42], [-6.504, 3.066, -5.42], [-2.168, 3.066, -5.42], [-10.84, 1.533, -3.252], [-6.504, 1.533, -3.252], [-2.168, 1.533, -3.252], [-8.672, 0.0, -3.252], [-4.336, 0.0, -3.252], [0.0, 0.0, -3.252], [-8.672, 4.599, -1.084], [-4.336, 4.599, -1.084], [0.0, 4.599, -1.084], [-6.504, 3.066, -1.084], [-2.168, 3.066, -1.084], [-10.84, 3.066, -1.084], [-6.504, 1.533, 1.084], [-2.168, 1.533, 1.084], [-10.84, 1.533, 1.084], [-4.336, 0.0, 1.084], [0.0, 0.0, 1.084], [-8.672, 0.0, 1.084], [-4.336, 4.599, 3.252], [0.0, 4.599, 3.252], [-8.672, 4.599, 3.252], [-2.168, 3.066, 3.252], [-10.84, 3.066, 3.252], [-6.504, 3.066, 3.252], [-2.168, 1.533, 5.42], [-10.84, 1.533, 5.42], [-6.504, 1.533, 5.42], [0.0, 0.0, 5.42], [-8.672, 0.0, 5.42], [-4.336, 0.0, 5.42], [-4.331, 4.513, 7.487], [-2.042, 3.169, 7.524], [-6.552, 3.052, 7.544], [-8.714, 4.545, 7.557], [-10.917, 3.046, 7.669], [-12.959, 4.737, 7.744], [-4.335, 0.152, 9.358], [-8.726, 6.068, 9.684], [-2.073, 1.623, 9.673], [-6.607, 1.601, 9.772], [-10.834, 1.508, 9.959], [-0.158, 5.931, 10.271], [-4.372, 2.057, 11.476], [-3.831, 4.961, 11.69], [-9.335, 4.888, 12.012], [-6.534, 5.476, 12.136], [-9.754, 2.239, 12.427], [-1.717, 1.815, 12.466], [-11.763, 0.252, 12.672], [-1.457, 5.126, 13.109], [-12.422, 3.294, 13.199], [-6.29, 1.841, 13.465], [-3.981, 0.517, 14.284], [-8.566, 0.496, 14.398], [-4.275, 3.547, 14.352], [-8.202, 3.561, 14.425], [-6.242, 5.339, 15.034], [-1.249, 1.925, 15.144], [-11.05, 2.019, 15.319], [-2.301, 4.994, 15.755], [-10.115, 4.977, 15.893], [-12.7, 5.055, 16.039], [-6.196, 1.901, 16.401], [-8.782, 2.048, 16.74], [-3.581, 2.019, 16.637], [-4.653, 5.039, 17.263], [-7.75, 5.026, 17.308], [-12.726, 1.95, 17.371], [-1.839, 3.524, 18.197], [-10.508, 0.452, 18.217], [-10.578, 3.53, 18.259], [-1.9, 0.451, 18.188], [-12.724, 5.096, 19.012], [-7.734, 1.985, 19.218], [-4.64, 2.007, 19.183], [-3.593, 5.021, 19.788], [-8.805, 5.041, 19.822], [-6.196, 4.963, 20.13], [-12.714, 1.965, 20.25], [-2.304, 1.964, 20.602], [-10.106, 1.94, 20.613], [-11.165, 5.071, 21.236], [-1.255, 5.054, 21.24], [-6.188, 2.189, 21.419], [-8.466, 3.539, 22.244], [-4.134, 0.482, 22.143], [-3.928, 3.541, 22.268], [-8.263, 0.483, 22.155], [-6.19, 4.944, 22.947], [-1.289, 1.86, 23.116], [-11.127, 1.875, 23.106], [-10.12, 5.185, 23.757], [-2.293, 5.21, 23.788]]}, "structure_relaxed_in_r2scan": {"lattice_angstrom": [[0.0, 6.132, 0.0], [-13.008, 0.0, 0.0], [5.815, -1.059, 42.271]], "species": ["Sc", "Sc", "Si", "Si", "Sc", "Sc", "Si", "Sc", "Sc", "Sc", "Sc", "Ga", "Sb", "Sc", "Sc", "Ga", "Sb", "Sb", "Ga", "Sb", "Sc", "Sc", "Sb", "Ga", "Sb", "Ga", "Ga", "Sb", "Sb", "Ga", "Sb", "Ga", "Ga", "Ga", "Sb", "Ga", "Sb", "Ga", "Sb", "Sb", "Sb", "Sb", "Ga", "Ga", "Ga", "Sb", "Sb", "Sb", "Ga", "Ga", "Ga", "Sb", "Sb", "Sb", "Ga", "Ga", "Ga", "Sb", "Sb", "Sb", "Ga", "Ga", "Ga", "Sb", "Sb", "Sb", "Ga", "Ga", "Ga", "Sb", "Sb", "Sb", "Ga", "Ga", "Ga", "Sb", "Ga", "Ga", "Sb", "Ga", "Sb", "Ga", "Ga", "Sb", "Sb", "Sb", "Ga", "Sc", "Sb", "Sb", "Sc", "Ga", "Ga", "Sc", "Sc", "Sb", "Ga", "Sc", "Sc", "Sc", "Sc", "Si", "Sc", "Sc", "Si", "Si", "Sc", "Sc", "Si", "Si", "Sc", "Sc", "Si", "Sc", "Sc", "Sc", "Sc", "Si", "Sc", "Sc", "Si", "Si", "Sc", "Sc", "Si", "Si", "Sc", "Sc", "Si", "Sc", "Sc", "Sc", "Sc", "Si", "Sc", "Sc", "Si", "Si"], "cartesian_positions_angstrom": [[-5.499, 5.999, -18.166], [-11.999, 3.346, -17.973], [-1.563, 2.869, -17.689], [-9.453, 2.871, -17.631], [-0.536, 0.267, -17.217], [-10.444, 0.253, -17.172], [-5.494, 3.055, -17.112], [-3.248, 4.53, -16.335], [-7.791, 4.512, -16.238], [-3.41, 1.493, -16.064], [-7.644, 1.511, -16.02], [-11.987, 4.958, -15.446], [-5.528, 5.956, -15.048], [-0.669, 2.862, -14.956], [-10.408, 2.779, -14.86], [-5.612, 3.12, -14.619], [-1.454, 5.959, -14.518], [-9.628, 5.959, -14.293], [-7.883, 3.038, -13.434], [-3.243, 2.988, -13.443], [-3.764, 5.977, -12.629], [-12.299, 5.632, -12.585], [-12.205, 2.483, -12.398], [-7.848, 5.22, -12.126], [-6.3, 1.306, -11.878], [-9.417, 1.696, -11.715], [-1.596, 1.325, -11.435], [-4.295, 4.62, -9.953], [-0.087, 4.893, -9.793], [-11.031, 3.18, -9.724], [-8.677, 4.452, -9.727], [-2.091, 3.103, -9.753], [-6.423, 2.941, -9.719], [-4.3, 6.044, -7.67], [-10.867, 1.545, -7.611], [-8.679, 6.135, -7.618], [-2.207, 1.578, -7.561], [-0.046, 0.078, -7.521], [-6.457, 1.468, -7.545], [0.0, 4.599, -5.42], [-8.672, 4.599, -5.42], [-4.336, 4.599, -5.42], [-10.84, 3.066, -5.42], [-6.504, 3.066, -5.42], [-2.168, 3.066, -5.42], [-10.84, 1.533, -3.252], [-6.504, 1.533, -3.252], [-2.168, 1.533, -3.252], [-8.672, 0.0, -3.252], [-4.336, 0.0, -3.252], [0.0, 0.0, -3.252], [-8.672, 4.599, -1.084], [-4.336, 4.599, -1.084], [0.0, 4.599, -1.084], [-6.504, 3.066, -1.084], [-2.168, 3.066, -1.084], [-10.84, 3.066, -1.084], [-6.504, 1.533, 1.084], [-2.168, 1.533, 1.084], [-10.84, 1.533, 1.084], [-4.336, 0.0, 1.084], [0.0, 0.0, 1.084], [-8.672, 0.0, 1.084], [-4.336, 4.599, 3.252], [0.0, 4.599, 3.252], [-8.672, 4.599, 3.252], [-2.168, 3.066, 3.252], [-10.84, 3.066, 3.252], [-6.504, 3.066, 3.252], [-2.168, 1.533, 5.42], [-10.84, 1.533, 5.42], [-6.504, 1.533, 5.42], [0.0, 0.0, 5.42], [-8.672, 0.0, 5.42], [-4.336, 0.0, 5.42], [-4.334, 4.517, 7.488], [-2.056, 3.151, 7.555], [-6.549, 3.044, 7.538], [-8.72, 4.522, 7.535], [-10.93, 3.036, 7.664], [-12.971, 4.742, 7.747], [-4.355, 0.145, 9.372], [-8.782, 6.042, 9.649], [-2.107, 1.634, 9.73], [-6.67, 1.565, 9.746], [-10.855, 1.518, 9.936], [-0.188, 5.901, 10.267], [-4.512, 2.156, 11.42], [-3.774, 4.996, 11.689], [-9.301, 4.888, 12.026], [-6.48, 5.489, 12.181], [-9.678, 2.165, 12.411], [-1.949, 1.9, 12.579], [-11.751, 0.222, 12.703], [-1.427, 5.146, 13.193], [-12.508, 3.178, 13.097], [-6.283, 1.812, 13.485], [-3.895, 0.537, 14.281], [-8.616, 0.482, 14.452], [-4.274, 3.582, 14.307], [-8.13, 3.567, 14.397], [-6.216, 5.405, 15.029], [-1.209, 1.916, 15.195], [-11.058, 2.062, 15.31], [-2.279, 4.966, 15.781], [-10.092, 4.874, 15.88], [-12.665, 5.119, 16.021], [-6.18, 1.849, 16.386], [-8.777, 2.128, 16.729], [-3.568, 2.102, 16.63], [-4.635, 5.018, 17.262], [-7.737, 4.985, 17.306], [-12.698, 1.886, 17.392], [-1.773, 3.527, 18.222], [-10.446, 0.446, 18.166], [-10.612, 3.525, 18.282], [-1.929, 0.455, 18.167], [-12.703, 5.17, 19.003], [-7.735, 2.009, 19.211], [-4.617, 2.029, 19.172], [-3.576, 5.009, 19.787], [-8.787, 5.015, 19.81], [-6.18, 4.929, 20.121], [-12.695, 1.947, 20.237], [-2.286, 1.924, 20.603], [-10.092, 1.911, 20.603], [-11.135, 5.1, 21.215], [-1.243, 5.094, 21.232], [-6.177, 2.252, 21.42], [-8.512, 3.526, 22.255], [-4.153, 0.48, 22.126], [-3.859, 3.53, 22.252], [-8.209, 0.478, 22.11], [-6.175, 4.882, 22.935], [-1.281, 1.822, 23.119], [-11.116, 1.825, 23.094], [-10.091, 5.242, 23.75], [-2.286, 5.221, 23.788]]}}], "notes_on_the_results": {"notes": ["at electron barriers under 0.20 eV the Fermi level is inside r²SCAN's own conduction band, whose electrons may hold the barrier up", "in its cell the two crystals have mixed, so the interface isn't abrupt: the barrier there is that of the mixed layer found, and not of the contact's own crystal and face, and the interface energy includes the heat of that reaction, as far as this thin cell and short search let it go", "the search could add or remove atoms at the chemical potentials given, as if from a reservoir, and the interface energy includes what that gained; had the two crystals been their only source, with pure elements left over, the same cells would give 0.73 J/m², or less if those elements reacted in turn", "the calculated gap is 0.2 to 0.4 eV narrower than the measured one"]}, "run_times": ["structure search with the learned potential PET-MAD (138 atoms): 847 s on 16 vCPUs (AMD EPYC).", "r²SCAN relaxation in our DFT code (138 atoms): 206 s on 16 vCPUs (AMD EPYC).", "r²SCAN single point in our DFT code (138 atoms): 642 s on 16 vCPUs (AMD EPYC)."]}